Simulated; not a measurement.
{"formula": "Na2PtSe2", "space_group": "Cmc2_1", "property": "point defect", "of": {"defect": "Pt vacancy"}, "method": {"name": "r²SCAN supercell at one k-point, searched from several starting structures in PBEsol, corrected for its size, and set against HSE06's band edges", "program": "VASP 6.6.1, with our DFT code for the band edges and the permittivity, and pydefect 0.10.1 for the correction"}, "notes": ["Charges from +2 to −2 were calculated, in a supercell of 50 atoms whose images lie 10.7 Å apart. There, at one mean-value k-point, away from Γ, VASP relaxed 24 defect structures with PBEsol, and then, with r²SCAN, the best at each charge that the defect held. A relaxation stops, often at its first step in the second functional, once it is predicted to gain under 4 meV more in the first or 8 meV in the second, and that gain is counted. One that runs out of steps may have up to 50 meV left. The size correction (after Kumagai and Oba) uses a static permittivity of 7.9 to 16.2 by axis.", "At a charge of 0 or above, the vacancy's holes can bond the anions around it in many ways. So further starting structures brought those anions together, or moved one towards the empty site. The most promising new structures, if any, were also relaxed in r²SCAN, and count where it finds them clearly lower. A still lower one isn't ruled out. This method has missed carriers that trap themselves on low-spin Co in its oxides, so it may miss one on Pt here, and a level near a band edge may in truth be deeper.", "The remaining notes are on the crystal's structure and ground state.", "The gap in r²SCAN is typically 20 to 30% too narrow, by our tests."], "caution": "Some of these results are doubtful; see the notes after them.", "structure": {"cell": {"a": 3.709, "b": 10.748, "c": 11.309}, "sites": [["Na", "4a", 0, 0.0618, 0], ["Na", "4a", 0, 0.3253, 0.2287], ["Pt", "4a", 0, 0.3632, 0.882], ["Se", "4a", 0, 0.0511, 0.2611], ["Se", "4a", 0, 0.2225, 0.503]], "relaxed_in": "r²SCAN", "starting_structure": "a calculated one from the Materials Project"}, "values": {"host_band_gap_eV": 1.83, "stable_charges": [0, -1, -2], "further_charges_may_be_stable": true, "transition_levels": [{"charges": "0/-1", "above_valence_band_eV": null, "below_conduction_band_eV": null}, {"charges": "-1/-2", "above_valence_band_eV": 0.83, "below_conduction_band_eV": 1.0}], "formation_energy_with_fermi_level_at_valence_band_top_eV": {"+2": 1.71, "0": 1.6, "-1": 1.96, "-2": 2.78}, "formation_energy_with_fermi_level_in_mid_gap_eV": 0.96, "growth_for_these_energies": {"favours_the_defect": "most", "chemical_potentials_from_elements_at_0_K_eV": {"Pt": -0.71}, "in_equilibrium_with": ["solid Na₂Se from the Materials Project", "solid PtSe₂ from the Materials Project"]}, "opposite_growth": {"chemical_potentials_from_elements_at_0_K_eV": {"Pt": 0.0}, "in_equilibrium_with": ["elemental Pt"], "adds_to_formation_energy_eV": 0.71}, "unpaired_electrons": {"0": 0, "-1": 1, "-2": 0}}, "ground_state": {"method": "r²SCAN", "program": "our DFT code", "energy_above_hull_meV_per_atom": 0, "magnetic_order": "none"}, "notes_on_the_results": {"notes": ["Aligned by the mean electrostatic potential, HSE06's valence-band top lies 0.44 eV below r²SCAN's, and its conduction-band bottom 0.26 eV above r²SCAN's, whose gap is 1.13 eV with the supercell's settings. These values leave out spin–orbit coupling, which narrows the ground state's gap by 0.02 eV. Unless it is said below, a deep level stays put while those edges move, so its depth changes by that edge's shift.", "It isn't clear whether one of its orbitals shifts with a band edge from r²SCAN to HSE06, which leaves its donor level and its acceptor level unsettled.", "At a charge of −2, its 4 nearest Se (at first 2.48 Å away) move about 0.25 Å outwards. At a charge of −1, with one unpaired electron and 86% of the atoms' spin on four Se and two Pt, its 4 nearest Se (at first 2.48 Å away) move about 0.25 Å outwards. At a charge of 0, its 4 nearest Se (at first 2.48 Å away) move by 0.1 to 0.4 Å outwards.", "At a charge of +2 it or the atoms near it can rearrange, but the best such structure that was found misses being stable by 0.10 eV where it comes nearest: its 4 nearest Se (at first 2.48 Å away) move about 0.4 Å inwards, and 4 atoms have between them formed 2 Se–Se bonds of 2.42 Å.", "The following capture's numbers are only for information, and aren't settled, since its level may in truth be shallow. At a charge of −1 the defect can capture an electron from the conduction-band bottom, which frees 1.00 eV. The atoms then move, by 3.2 amu^½ Å in mass-weighted distance, and give 0.26 eV to phonons, so the emission peaks at 0.74 eV. Of that relaxation, 0.10 eV is the correction for the cell's size, mostly for the ions' polarisation beyond it. The motion and its forces are only those within the cell. By the forces that set off that motion, the phonons' mean energy is 17 meV, and so the Huang–Rhys factor is 15. That makes the band 0.15 eV wide at half its height in the cold, and 0.28 eV at 300 K. The two states' parabolas cross 0.53 eV up, which is the classical barrier to capture without light. Any error in HSE06's gap passes into these energies.", "These numbers aren't settled, and are only for information. Counted from the valence-band top, the runs put the level (0/−1) at 0.35 eV.", "With the Fermi level less than 0.44 eV below the conduction-band bottom its energy is below zero, so it would form until it had pushed the Fermi level back.", "The depth of the level (−1/−2) is nearly all the valence-band top's move to HSE06's and the size correction, so it may in truth be shallow.", "The remaining notes are on the crystal's structure and ground state.", "An estimate puts this formula's other structure higher. It rests on a stored DFT result in our DFT code's r²SCAN+rVV10, shifted by a fit to the scale of our DFT code's r²SCAN. Only the shift depends on a structure that a learned potential relaxed."], "on_the_method": {"known_error": "This sort of defect wasn't checked systematically, but donors' levels deeper than 0.1 eV were 0.4 eV from measured ones on average, and anion vacancies' 0.6 eV; formation energies were 0.5 eV off for Schottky and Frenkel pairs, nearly all in halides, and a like calculation of neutral oxygen vacancies was 0.8 eV off."}}, "run_times": {"this_property": ["Our DFT code, r²SCAN single point (10 atoms, 48 k-points): 9 s on 4 vCPUs (AMD EPYC).", "Our DFT code, HSE06 single point with band energies (10 atoms, 96 k-points, bands at 4 k-points): 2.0 min on 16 vCPUs (AMD EPYC).", "Our DFT code, r²SCAN single point with band energies (10 atoms, 96 k-points, bands at 4 k-points): 14 s on 4 vCPUs (AMD EPYC).", "Our DFT code, r²SCAN DFPT Γ-point phonons, permittivity and Born charges with their ground state (10 atoms, 80 k-points, further k-points of its own for the field's response): 51 s on 16 vCPUs (AMD EPYC).", "pydefect, finite-size charge corrections, 28 runs: 2 to 7 s each on 4 vCPUs, summing to 71 s.", "Its runs, timed or not, include those on the perfect crystal, and any on an element, but not those behind its hull of competing phases."]}}